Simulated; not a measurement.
{"material": "amorphous Si₇₀Al₃₀ oxynitride with 26% N", "nominal_atomic_percent": {"Al": 11.38, "N": 16.14, "O": 45.94, "Si": 26.54}, "how_its_cells_were_made": "The learned potential PET-MAD-S 1.6 cooled 6 melts of about 101 atoms (starting temperature 3900 to 4400 K) at 86 to 97 K/ps, with its pressure corrected to DFT's, to 45% of their starting temperature, and then to 300 K in a few ps. VASP, in r²SCAN+rVV10 without spin, then relaxed each glass's atoms and volume at 0 K. Springs kept the hot anions from pairing. So fast a quench leaves more disorder than a real glass has, and the composition may really crystallise or unmix.", "cell": "Number 5 of 6. One cell's values scatter about the glass's.", "atoms_in_the_cell": {"Al": 12, "N": 16, "O": 46, "Si": 26}, "structure": {"method": "A learned potential's quench, last relaxed in r²SCAN+rVV10 by our DFT code.", "cubic_cell_side_angstrom": 10.735, "positions_angstrom": {"Al": [[2.12, 6.09, 3.92], [4.68, 10.14, 2.2], [7.51, 10.41, 9.28], [8.79, 3.12, 6.23], [1.61, 2.26, 3.11], [10.13, 5.39, 5.73], [4.08, 3.5, 10.5], [7.52, 5.35, 2.18], [7.6, 9.28, 6.05], [4.97, 7.51, 6.69], [9.26, 3.13, 3.24], [3.97, 1.25, 8.54]], "N": [[8.69, 4.0, 1.75], [6.07, 0.62, 2.34], [3.03, 2.45, 9.52], [4.94, 0.97, 5.83], [9.45, 9.52, 6.33], [3.74, 6.18, 7.01], [3.54, 10.38, 0.8], [1.17, 5.76, 5.5], [1.42, 6.26, 2.18], [6.04, 10.71, 10.35], [6.69, 9.99, 4.62], [7.88, 6.78, 3.35], [9.3, 0.38, 8.95], [7.34, 0.02, 7.27], [8.51, 1.37, 3.65], [7.07, 2.73, 6.22]], "O": [[3.87, 10.27, 8.75], [8.33, 3.69, 9.69], [0.94, 7.51, 10.52], [1.63, 4.98, 10.48], [7.81, 1.66, 0.54], [8.39, 9.55, 2.73], [6.66, 6.86, 0.22], [2.84, 1.81, 7.07], [0.94, 0.1, 10.44], [1.63, 0.88, 2.15], [0.13, 10.59, 4.37], [4.37, 5.04, 9.69], [6.53, 5.21, 5.15], [4.31, 6.5, 1.51], [2.77, 2.1, 4.39], [0.05, 2.35, 3.98], [1.12, 3.63, 2.17], [6.63, 7.68, 5.93], [3.53, 5.07, 3.68], [4.66, 8.29, 10.32], [5.89, 4.64, 7.62], [1.89, 4.15, 7.53], [1.33, 9.09, 1.76], [10.13, 5.58, 9.59], [9.62, 1.47, 6.21], [7.59, 8.66, 9.11], [3.83, 10.08, 3.92], [4.3, 9.01, 5.94], [5.55, 1.85, 8.22], [5.35, 2.57, 0.45], [3.04, 7.57, 4.08], [3.42, 4.21, 1.32], [1.56, 9.08, 5.63], [4.49, 3.55, 5.75], [9.83, 7.63, 1.61], [0.57, 2.0, 8.49], [10.2, 2.25, 0.12], [5.56, 8.64, 2.06], [9.25, 4.09, 4.8], [9.46, 4.37, 7.32], [10.18, 8.11, 4.12], [5.94, 4.71, 2.39], [8.85, 6.54, 5.87], [1.37, 6.53, 8.16], [5.61, 7.08, 8.36], [7.86, 6.07, 8.69]], "Si": [[3.69, 2.15, 5.66], [10.69, 9.21, 5.19], [6.3, 1.38, 6.9], [9.12, 0.18, 7.29], [4.4, 5.12, 2.35], [1.79, 4.82, 1.36], [5.98, 4.03, 6.13], [7.41, 0.08, 3.25], [4.5, 9.92, 10.2], [5.29, 7.6, 0.9], [2.96, 8.9, 4.85], [4.75, 5.58, 8.27], [8.93, 4.9, 8.81], [9.91, 1.09, 4.51], [10.64, 1.14, 9.74], [6.23, 1.28, 0.75], [0.88, 6.17, 9.65], [7.5, 6.51, 5.01], [0.74, 7.63, 1.39], [8.75, 2.97, 0.37], [1.85, 10.5, 1.05], [2.08, 5.68, 6.95], [6.99, 7.23, 9.36], [1.99, 2.74, 8.27], [5.11, 10.29, 5.02], [9.0, 8.06, 2.93]]}}, "density": {"method": "The volume that VASP's r²SCAN+rVV10 gave after the learned potential's quench.", "known_error": "It was 4% from the measured density (root mean square) in 45 oxide glasses and dense films.", "g_per_cm3": 2.7}, "thermal_conductivity": {"method": "Calculated by the harmonic theory of Allen and Feldman, in r²SCAN+rVV10 without spin, by our plane-wave PAW DFT code. That relaxed the cell's atoms again at its volume, to 0.003 eV/Å, and found its force constants by perturbation theory, at 500 eV and Γ. They were interpolated to 4×4×4 wavevectors, with the long-ranged forces of the Born charges. A mode's diffusivity sums its couplings to the others by the heat flux, and we gave that sum's delta function a Gaussian's standard deviation of 1.6 meV, which is four spacings of the lower half of the modes. The modes have Bose–Einstein statistics, and the structure is frozen at every temperature. Anharmonicity, the long free paths of sound waves, any electrons' heat and a film's interfaces are left out.", "known_error": "It usually reads low, and it failed its check on films. For about 55 bulk oxide glasses at room temperature, it gave a median 0.8 of the measured value, and 0.65 to 1.1 for eight in ten. About a quarter of those were measured as diffusivities, which we multiplied by our own heat capacities. For 19 oxide and nitride films the median was 0.8 too, but that range was 0.5 to 1.6, and it predicted the changes between one laboratory's films no better than assuming none. In–Zn and In–Ga–Zn oxides read 0.45 to 0.75, and no oxide of Hf or Zr could be checked. Other temperatures are nearly unchecked, and the cold values can be much lower still, as Si₃N₄'s was at 100 K.", "at_300_k_w_per_m_k": 1.12, "along_x_y_and_z_at_300_k_w_per_m_k": [1.18, 1.17, 1.02], "by_temperature_w_per_m_k": {"100 K": 0.481, "150 K": 0.723, "200 K": 0.899, "250 K": 1.03, "300 K": 1.12, "400 K": 1.25, "500 K": 1.33, "600 K": 1.38}}, "dielectric_response": {"method": "Perturbation theory in r²SCAN+rVV10 by our DFT code, on a shifted 2×2×2 mesh, with the ions' part from the harmonic modes at Γ. One soft mode can dominate that part in a cell.", "known_error": "These weren't themselves checked against measurements. In 356 oxide cells both constants were a median 2% above those of a method in VASP, whose static constant erred by about 25% against measured oxides. That one was 1.6 to 1.8 times too high for five of nine films with much La or Zr, and only 0.4 to 0.6 of the four highest measured constants, those of Nb₂O₅, SrTa₂O₆, LaLuO₃ and a bismuth borate.", "electronic_dielectric_constant": 2.81, "static_dielectric_constant": 6.11, "mean_born_charges_e": {"Al": 2.69, "N": -2.09, "O": -1.78, "Si": 3.2}}, "run_times": ["r²SCAN+rVV10 relaxation, perturbation theory with a field and Allen–Feldman sums in our DFT code (100 atoms): 351 s on 16 vCPUs (AMD EPYC)."]}